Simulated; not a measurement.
{"formula": "C14H12F2MnO6", "space_group": "P2_1/c", "property": "magnetocrystalline anisotropy and orbital moments", "method": {"name": "r²SCAN with spin–orbit coupling, in the projected form, by second variation, without the spins' canting", "program": "dft", "known_error": "On insulators with first-row d³ or high-spin d⁵ ions in our tests, it missed the measured anisotropy by up to 0.35 meV per magnetic atom. On eight of those in the DFT code, second variation missed by up to 0.13 meV, which was half of that crystal's measured value, and gave the wrong sign for one with a tiny anisotropy. r²SCAN has no unique form for spins that can tilt. On 60 random magnets with small cells, in the DFT code but with older PAW data and coarser k-meshes, the spin–orbit part in its multicollinear form, which we trust less, differed from the projected form's by a median of 21%, and had the other sign for 6."}, "notes": ["These values belong to the calculated collinear order, which may well not be the real one, and another order would have others.", "In the calculated order, spins are opposed in all of the Mn–Mn pairs at 4.88 Å and in none at 6.53 Å. The real crystal's pattern can be another.", "The anisotropy is for 0 K, and includes the dipolar energy.", "The remaining notes are on the crystal's structure and ground state.", "Without a U, the gap in r²SCAN+rVV10 of a compound with moments on an open d shell can be several times too narrow.", "r²SCAN+rVV10 can choose the wrong magnetic order, or give one to a crystal that really has none."], "caution": "Some of these results are doubtful; see the notes after them.", "values": {"anisotropy_constant_MJ_per_m3": 0.0044, "anisotropy_energy_meV_per_magnetic_atom": 0.0092, "easy_axis": "[0.71 0 1]", "hard_axis": "[1 0 −3]", "direction_is_clear_of_the_known_error": false}, "structure": {"cell": {"a": 14.227, "b": 6.531, "c": 7.251, "beta": 96.27}, "sites": [["Mn", "2a", 0, 0, 0], ["H", "4e", 0.0731, 0.1184, 0.4032], ["H", "4e", 0.0784, 0.1086, 0.6173], ["H", "4e", 0.2286, 0.0778, 0.9271], ["H", "4e", 0.2489, 0.0734, 0.391], ["H", "4e", 0.394, 0.0915, 0.09], ["H", "4e", 0.4122, 0.0597, 0.5631], ["C", "4e", 0.1329, 0.7454, 0.7984], ["C", "4e", 0.2296, 0.7484, 0.3983], ["C", "4e", 0.27, 0.5603, 0.4539], ["C", "4e", 0.2807, 0.5712, 0.9363], ["C", "4e", 0.3608, 0.5513, 0.5445], ["C", "4e", 0.371, 0.5771, 0.0303], ["C", "4e", 0.4087, 0.7336, 0.5813], ["O", "4e", 0.0742, 0.2046, 0.5132], ["O", "4e", 0.0842, 0.5906, 0.2884], ["O", "4e", 0.1022, 0.5775, 0.729], ["F", "4e", 0.4968, 0.7262, 0.6726]], "relaxed_in": "r²SCAN+rVV10", "starting_structure": "a measured one from the Crystallography Open Database"}, "ground_state": {"method": "r²SCAN+rVV10", "program": "dft", "energy_above_hull_meV_per_atom": 206, "magnetic_order": "antiferromagnetic"}, "notes_on_the_results": {"notes": ["Spin–orbit coupling is added to the collinear state by second variation. In r²SCAN the spin moments within atomic spheres are Mn ±4.20 μB. Without spin–orbit coupling, and on a rough k-mesh, the gap is about 2.2 eV.", "The easiest direction comes out as [0.71 0 1]. Spins along b cost 0.0092 meV per magnetic atom more, and along [1 0 −3], the hardest, 0.0256. The barrier between the first two is K = 0.0044 MJ/m³. K is less than semilocal functionals usually miss by in an insulator, so which direction is easier isn't settled.", "In meV per magnetic atom, the energy along b less that along [0.71 0 1] is made of −0.0009 from spin–orbit coupling in second variation and +0.0101 from the dipolar fields between the atoms (without a sample's shape). Half the change in each element's spin–orbit energy is Mn +0.0011, H +0.0000, C −0.0006, O −0.0012, F +0.0000. That splits what two elements cause together equally between them, and would add up to the first part if second order were exact.", "Orbital moments projected on orthogonalised (Löwdin) atomic orbitals are all under 0.002 μB.", "The dipolar part is summed over the spin density of the run without spin–orbit coupling. It leaves out each atom's field on itself, taking an atom to be all the points that lie nearest to it. With touching spheres as the atoms, it would be +0.0050 meV per magnetic atom, in place of +0.0101.", "In its projected form, r²SCAN sees the spin density only along the direction that is being tested, so a tilt of the spins away from that direction has no exchange field. Symmetry lets the spins cant when they lie along some of these directions. The projected form leaves out the energy of that canting, which can exceed the whole anisotropy, and reverse its sign. Second variation in the multicollinear form, which includes canting but can also give an ion a false anisotropy, above all one of spin ½, would make the whole energy along b less that along [0.71 0 1] +0.0140 meV per magnetic atom, in place of +0.0092.", "The finest k-mesh has 144 points, with a smearing of 0.05 eV. The directions are compared by their free energies at that smearing. The PAW data and the cutoff, of 627 eV, are the defaults of the DFT code."]}, "run_times": {"this_property": ["r²SCAN single point (70 atoms, 18 k-points, spin-polarised): 26 s on 8 vCPUs (Intel Xeon).", "NumPy and SciPy, dipolar sum over the spin density: 59 s on 8 vCPUs (Intel Xeon).", "r²SCAN single point with force-theorem magnetic anisotropy, continued from the converged state, 3 runs (70 atoms, 18 k-points, spin-polarised): from 1.8 min to 10 min (144-point k-mesh for the non-self-consistent bands) on 8 vCPUs (Intel Xeon), summing to 18 min.", "Together these used 2.6 vCPU-hours."]}}